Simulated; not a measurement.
{"formula": "CuInS2", "space_group": "P-4m2", "property": "point defect", "of": {"defect": "interstitial Cu"}, "method": {"name": "HSE06 supercell at one k-point, with the atoms relaxed from where r²SCAN left them after a search in PBEsol, and corrected for its size, with r²SCAN's changes of energy in a larger supercell of 96 atoms", "program": "VASP 6.6.1, with our DFT code for the band gap and the permittivities, and pydefect 0.10.1 for the correction", "known_error": "This sort of defect wasn't checked systematically, but donors' levels deeper than 0.1 eV were 0.3 eV from measured ones on average, and anion vacancies' 0.5 eV; those tests had no larger supercell and no relaxation in the hybrid."}, "notes": ["Charges from +3 to −1 were calculated, in a supercell of 48 atoms whose images lie 10.4 Å apart. There, at one mean-value k-point, away from Γ, VASP relaxed 20 defect structures with PBEsol, and then, with r²SCAN, the best at each charge that the defect held. A relaxation stops, often at its first step in the second functional, once it is predicted to gain under 4 meV more in the first or 8 meV in the second, and that gain is counted. One that runs out of steps may have up to 50 meV left. The size correction (after Kumagai and Oba) uses a static permittivity of 11.7 to 12.3 by axis. Across a direct gap of only 0.32 eV that permittivity may be too large, and so the correction too small.", "Where Cu has a partly filled d or f shell, its levels are less sure, since its starting structures and spins come from semilocal functionals, and a hybrid too can misplace such a shell.", "Only its likeliest places were calculated, so a lower one may have been missed. Only the nearest neighbours are listed, so longer bonds may be left out.", "A shallow level's depth isn't the hybrid's own, since the model takes its mass and permittivity from the study in r²SCAN.", "The remaining notes are on the crystal's structure and ground state.", "r²SCAN puts Cu's and Ag's filled d levels too high, so such a compound's gap is typically 0.6 to 1.1 eV too narrow, and can close."], "caution": "Some of these results are doubtful; see the notes after them.", "values": {"host_band_gap_eV": 1.19, "stable_charges": [1, 0], "transition_levels": [{"charges": "+1/0", "above_valence_band_eV": 1.18, "below_conduction_band_eV": 0.01, "kind": "shallow donor"}]}, "structure": {"cell": {"a": 3.932, "c": 5.49}, "sites": [["Cu", "1a", 0, 0, 0], ["In", "1c", 0.5, 0.5, 0.5], ["S", "2g", 0, 0.5, 0.2222]], "relaxed_in": "r²SCAN", "starting_structure": "a calculated one from the Open Quantum Materials Database"}, "ground_state": {"method": "r²SCAN", "program": "our DFT code", "energy_above_hull_meV_per_atom": 0, "magnetic_order": "none"}, "notes_on_the_results": {"notes": ["VASP then relaxed the perfect cell and four of the defect's structures in HSE06, on the same lattice. The perfect cell's atoms moved by up to 0.04 Å, which gained 0.12 eV, and the defect's structures were given the same moves beforehand. The valence-band top is the perfect cell's highest level, moved by r²SCAN's step from its k-point to the true top. The gap of 1.19 eV is HSE06's by our DFT code on r²SCAN's structure, plus the 0.07 eV by which relaxing widened it at the cell's k-point.", "With r²SCAN, VASP also relaxed the states that are stable or nearly so in a larger supercell, of 96 atoms whose images lie 13.5 Å apart, and corrected them likewise. That changed their energies by −0.01 eV at +1. HSE06 wasn't run in that cell, and its energies at those charges are given the same changes.", "As the Fermi level rises through the gap, the defect's charge goes from +1 to 0. (+1/0) is shallow: no deeper state of its electron was found, and a hydrogen-like model with a calculated band mass of 0.12 free-electron masses binds it by roughly 0.011 eV. No negative state was found to be stable in the gap.", "Counting from the valence-band top, the study from r²SCAN's energies, in HSE06's gap of 1.12 eV on r²SCAN's structure, has (+1/0) shallow, about 0.011 eV from the conduction-band bottom by a hydrogen-like model.", "At a charge of +1, it has 4 S at 2.45 Å, 2 Cu at 2.67 to 2.70 Å and 4 In at 2.93 Å.", "The defect's own relaxation in HSE06 gained 0.01 eV at +1, 0.03 eV at 0 and 0.03 eV at −1.", "These further numbers aren't settled. Another state at a charge of 0 isn't counted, since some of the charge is in a band. If it is counted, then by HSE06's own states, at +1, 0 and −1, (+1/0) lies 0.69 eV inside the conduction band. The energy of so spread an electron depends on the cell. At its one k-point, the perfect crystal's lowest empty level lies 1.04 eV above the conduction-band bottom, and the electron gains up to 0.13 eV by exchange with itself.", "Another form of this crystal is 1 meV per atom lower, so this one may be unstable to a distortion that this supercell can't hold."]}, "run_times": {"this_property": ["Our DFT code, r²SCAN single point (4 atoms, 96 k-points): 11 s on 4 vCPUs (AMD EPYC 7R43).", "Our DFT code, HSE06 single point with band energies (4 atoms, 245 k-points, bands at 4 k-points): 37 s on 16 vCPUs (AMD EPYC).", "Our DFT code, r²SCAN single point with band energies (4 atoms, 216 k-points, bands at 4 k-points): 7 s on 4 vCPUs (AMD EPYC).", "Our DFT code, r²SCAN DFPT Γ-point phonons, permittivity and Born charges with their ground state (4 atoms, 490 k-points, 5,415-point k-mesh for the density and further k-points of its own for the field's response): 2.0 min on 4 vCPUs (Intel Xeon Platinum 8488C).", "pydefect, finite-size charge corrections, 24 runs: 2 to 3 s each on 4 vCPUs, summing to 56 s.", "Its runs, timed or not, include those on the perfect crystal, and the semilocal search for the defect's structures."]}}